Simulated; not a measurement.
{"formula": "RbUSeS", "space_group": "R3m", "property": "band gap", "method": {"name": "HSE06, without phonons or spin–orbit coupling", "program": "dft", "known_error": "We have no test on such magnets, and in our tests on four magnetic dioxides of actinides HSE06 missed the measured gap by 0.3 eV on average."}, "notes": ["HSE06 with spin–orbit coupling isn't set up here for magnets.", "Spin–orbit coupling, which is left out, splits a partly filled f shell, and may change this gap markedly.", "Coordinates of k are in the reciprocal axes of the conventional cell.", "The remaining notes are on the crystal's structure and ground state.", "A partly filled 5f shell has several states in r²SCAN, and a calculation can end in one that is up to 0.1 eV per atom above the lowest, with another gap and another ranking of the magnetic orders.", "The ground state's moments on uranium are the spins alone, without the orbital moments that spin–orbit coupling brings. The real moments on uranium, and their order, may be quite different, or they may vanish.", "r²SCAN puts the filled 5f levels of uranium too high and the empty ones too low, which can close a gap, and then makes its magnetic order unreliable.", "r²SCAN+rVV10 can give a metal moments that are too large, or that the real one lacks, and can choose the wrong order."], "caution": "Some of these results are doubtful; see the notes after them.", "values": {"band_gap_eV": 0.65, "gap_type": "direct", "valence_top_at": "zone-boundary point k = (0, 0.5, 1)", "conduction_bottom_at": "zone-boundary point k = (0, 0.5, 1)", "least_direct_gap_eV": 0.65, "band_gap_with_spin_orbit_eV": null}, "structure": {"cell": {"a": 4.173, "c": 23.883}, "sites": [["Rb", "3a", 0, 0, 0], ["U", "3a", 0, 0, 0.1742], ["Se", "3a", 0, 0, 0.7697], ["S", "3a", 0, 0, 0.5708]], "relaxed_in": "r²SCAN+rVV10", "starting_structure": "a calculated one from the Alexandria database"}, "ground_state": {"method": "r²SCAN+rVV10", "program": "dft", "energy_above_hull_meV_per_atom": 25, "band_gap_eV": 0.0, "band_gap_with_spin_orbit_eV": 0.0, "magnetic_order": "ferromagnetic", "kind_of_order_is_decided_in_this_method": false}, "notes_on_the_results": {"notes": ["Both edges belong to the majority spin.", "HSE06's state is the lower of two that were found with the d or f orbitals filled differently, by 105 meV per atom.", "The structure was relaxed as a metal's, since r²SCAN+rVV10 leaves it no gap.", "The remaining notes are on the crystal's structure and ground state.", "The magnetic order is undecided, since the lowest states are too close to rank with confidence.", "The ground state's bands, in r²SCAN+rVV10, touch or overlap only slightly, and that functional can close a real gap.", "Spin–orbit coupling takes the ground state's density of states at the Fermi level from 0.10 to 0.13 per eV per atom."]}, "run_times": {"this_property": ["HSE06 single point with band energies, with its SCF unconverged (4 atoms, 196 k-points, bands at 13 k-points, spin-polarised): 22 s on 16 vCPUs (Intel Xeon).", "HSE06 single point with band energies, 3 runs (4 atoms, 196 k-points, spin-polarised): from 5.3 min (bands at 7 k-points) to 18 min (bands at 13 k-points) on 16 vCPUs (Intel Xeon), summing to 37 min.", "PBEsol+U single point, 2 runs (4 atoms, 25 k-points, spin-polarised): 6 to 26 s each on 4 vCPUs (Intel Xeon).", "PBEsol+U search for the lowest filling of the orbitals (4 atoms, 25 k-points, spin-polarised, light settings): 17 s on 4 vCPUs (Intel Xeon).", "Together these used 10 vCPU-hours."]}}